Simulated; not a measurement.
{"formula": "K2ZrAs2S6", "space_group": "P-3", "property": "refractive index and optical absorption", "method": {"name": "r²SCAN+rVV10 by independent particles, moved to HSE06's gap, without excitons, local fields, phonons or spin–orbit coupling", "program": "dft", "known_error": "In our tests on 54 crystals with direct gaps over 1.2 eV, it missed the refractive index measured below the gap by 3% on average, while Abbe numbers were about a quarter too high, and absorption near the edge was often only half the measured."}, "notes": ["The onsets share the error of HSE06's gap. In our tests on 150 semiconductors to which it gave 1 to 4 eV, HSE06 missed the measured gap by 0.3 eV on average, and was up to about 1 eV too narrow in ionic ones.", "Coordinates of k are in the reciprocal axes of the conventional cell.", "The remaining notes are on the crystal's structure and ground state.", "The gap in r²SCAN+rVV10 is typically 20 to 30% too narrow, by our tests."], "structure": {"cell": {"a": 6.74, "c": 7.108}, "sites": [["K", "2d", "1/3", "2/3", 0.413], ["Zr", "1a", 0, 0, 0], ["As", "2d", "1/3", "2/3", 0.9359], ["S", "6g", 0.0955, 0.3388, 0.7787]], "relaxed_in": "r²SCAN+rVV10", "starting_structure": "a guess, made by putting other elements into another crystal's structure, and relaxing or resizing it with learned potentials"}, "values": {"refractive_index_at_long_wavelengths": 2.49, "electronic_permittivity": 6.21, "refractive_index_at_589_nm": 2.81, "refractive_index_at_589_nm_by_polarisation": {"across c": 3.0, "along c": 2.38}, "birefringence_at_long_wavelengths": 0.377, "birefringence_at_589_nm": 0.612, "abbe_number": null, "onset_of_direct_absorption_at_1_per_μm_eV": 2.68, "onset_above_band_gap_eV": 0.11, "onset_of_direct_absorption_at_10_per_μm_eV": 2.68, "direct_absorption_at_589_nm_per_μm": 0, "efficiency_of_an_ideal_solar_cell_0.5_μm_thick_by_direct_absorption_percent": 8.8}, "ground_state": {"method": "r²SCAN+rVV10", "program": "dft", "energy_above_hull_meV_per_atom": 0, "magnetic_order": "none"}, "notes_on_the_results": {"notes": ["Every transition is moved up by 0.57 eV, which makes the least direct gap 2.68 eV, as in HSE06. The band gap in HSE06 is 2.57 eV, and without phonons nothing is absorbed between the two.", "The transition across r²SCAN+rVV10's least direct gap, at a point near k = (0.38, 0, 0.13), is weak: its Kane energy 2|p|²/m is 0.59 eV, as a mean over polarisations (0.88 across c and 0.01 along c). The first transition at that point whose mean Kane energy is 1 eV or more lies 0.28 eV higher. But absorption is strong just above that gap, so the transition across the least direct gap doesn't describe the edge.", "The polarisations' onsets lie close together: their spread, from where one reaches 1 per μm to where all do, is 0.03 eV.", "Up to 10 eV, the mean ε₂, smoothed by 0.1 eV, has 5 peaks, of which the lowest in energy and the most prominent are 5.7 at 2.8 eV, 7.2 at 3.4 eV, 8.6 at 5.2 eV and 5.4 at 8.0 eV.", "The mean index rises by 0.5579 from 656 to 486 nm, for an Abbe number of 3.2, which doesn't count, since the crystal absorbs at or near those wavelengths.", "Sunlight (AM1.5G) offers 5.4 mA/cm² above the band gap of 2.57 eV, of which a film 500 nm thick on a mirror, with no reflection at its front, absorbs 4.2 by direct transitions. With only the radiative loss of a perfect absorber with that gap, a film's efficiency would be 8.8%."]}, "run_times": {"this_property": ["HSE06 single point with band energies (11 atoms, 4×4×4 k-mesh, bands at 3 k-points): 21 s on 16 vCPUs (AMD EPYC).", "r²SCAN+rVV10 single point with independent-particle optics (11 atoms, 72 k-points, 105 bands, k·p interpolation between the k-points): 30 s on 4 vCPUs (AMD EPYC).", "r²SCAN+rVV10 single point with independent-particle optics (11 atoms, 72 k-points, 1 k-point for the optics, 25 empty bands): 24 s on 4 vCPUs (Intel Xeon).", "Together these used 9.2 vCPU-minutes."]}}